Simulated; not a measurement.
{"formula": "GeAs3", "space_group": "R-3m", "property": "Bader charges", "method": {"name": "r²SCAN+rVV10, with Bader's analysis of the density", "program": "our DFT code", "known_error": "In our tests on over 100 crystals, our DFT code's and VASP's mean charges of an element differed by 0.01 e in the median, and by about 0.3 e at most, in perchlorates, where our DFT code's match a calculation with all the electrons."}, "notes": ["A Bader charge is not an oxidation state: in a salt it's usually smaller, and in an alloy it also counts how the atoms share the space.", "Our own script averages the atoms' charges, and gives any maximum of the density on a bond between two like atoms of a non-metal or metalloid to those atoms.", "Electrons between the atoms, as in an electride, count as an atom's unless the density has a maximum there."], "values": {"mean_charges_e": {"Ge": 0.37, "As": -0.12}, "mean_basin_volumes_Å3": {"Ge": 19.3, "As": 22.1}}, "structure": {"cell": {"a": 7.462, "c": 10.632}, "sites": [["Ge", "6c", 0, 0, 0.2323], ["As", "18h", 0.1642, 0.8358, 0.5576]], "relaxed_in": "r²SCAN+rVV10", "starting_structure": "a calculated one from the Alexandria database"}, "ground_state": {"method": "r²SCAN+rVV10", "program": "our DFT code", "energy_above_hull_meV_per_atom": 72, "magnetic_order": "none"}, "run_times": {"this_property": ["Our DFT code, r²SCAN+rVV10 single point with Bader charges (8 atoms, 9×9×9 k-mesh): 21 s on 4 vCPUs (AMD EPYC)."]}}